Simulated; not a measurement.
{"title": "Diffusion of Be through HfC, by C vacancies", "series": ["Be in conducting carbides, on a non-metal's site", "Guests in HfC, on the C site"], "method": "Plane-wave PAW DFT in our DFT code, in a neutral periodic cell of the ideal crystal, of fixed size, at 0 K, with no zero-point energy or spin–orbit coupling. The learned potential PET-OMat-S 1.0 proposed starting structures, and gives none of the values. r²SCAN relaxed them with quicker settings: a 2×2×2 k-mesh, a smearing of 0.2 eV, coarser grids, larger cores for a host's late metals, and plane waves that fade out around 390 eV. r²SCAN's energies are single points at those structures, on a 5×5×5 mesh (interpolated from a coarser one) with that cutoff at 390 eV and a search for lower electronic and magnetic states, and are extrapolated from a smearing of 0.1 eV to none. PBEsol, RPBE and optB86b-vdW gave single points on the coarse mesh, with spin only where r²SCAN has moments and with those structures stretched to each one's own lattice, and take r²SCAN's correction for the mesh.", "search": "The potential found 14 forms and tried 65 paths between them. r²SCAN then made 15 relaxations, screened the saddles that could matter by single points, and made 2 climbing-image elastic bands, from bent starts. No saddle's vibrations were calculated. The search allows one vacancy, within 6.0 Å of the guest, and at most one host atom on a wrong site, so it leaves out clusters of vacancies. This is diffusion through the perfect lattice, while in a real film grain boundaries are often much faster.", "definitions": "The migration barrier is the highest saddle of the lowest path found on which the guest can travel without end, over the defect's lowest form. The pair has to travel as a whole, so the vacancy must also get round the guest, or leave it and come back. A binding energy is positive where the two attract. The activation energies are the highest saddle over the lone guest on its site, with and without the cost of making the vacancy, and hold at low temperature while few guests are paired. But where a vacancy costs less than the binding energy, most guests on these sites are paired in equilibrium, so the one with equilibrium vacancies counts from the pair, and equals the migration barrier. Clusters aren't allowed for. A guest that prefers another sort of site has to pay that difference too. A removed host atom goes to a reservoir at either of two limits. Each is where the host meets that pure element (hexagonal close-packed Hf; diamond) or, if that comes first, where the other element's vacancies cost nothing. Each method has its own limits, which are named as in r²SCAN. These are outer bounds, which ignore antisites, the host's other compounds and any that the guest would form. A relaxation volume is by how much the defect would swell a free crystal, and directions are on the conventional cell's three axes.", "known_errors": "Against measurements, the main method's activation energies with equilibrium vacancies, taken at a pure element's chemical potential or midway between the two and not at these records' narrower limits, were 51% off on average (2.25 eV, and at worst 101% too high, for Mo in MoSi₂) for 10 cases in TiC, ZrC, NbC, NiAl, MoSi₂, TiSi₂, CoSi₂ and TiN, and 9 were too high. That misses our mark for the values. The other functionals erred alike. The cell's size and the search's limits explain a part. The rest, which wasn't tested, is probably that real samples are off stoichiometry, and diffuse by clusters of defects or along boundaries. So diffusion in a real film may be many decades faster. The barrier wasn't checked apart from the other terms. In tests, a final mesh 1.6 times as dense moved 9 barriers by 0.01 eV on average (0.4% of their size, and 0.03 eV at most), and 21 vacancies' formation energies by 0.03 eV on average (1.4% of their size, and 0.13 eV at most). Cells of twice the size moved 14 barriers by 0.09 eV on average (3.0% of their size, and 0.39 eV at most), and 12 vacancies' formation energies by 0.07 eV on average (2.3% of their size, and 0.29 eV at most). VASP in our DFT code's place moved 7 barriers by 0.01 eV on average (0.3% of their size, and 0.02 eV at most), and 4 vacancies' formation energies by 0.01 eV on average (0.3% of their size, and 0.02 eV at most). The search can miss a lower path or form. Of 53 routes that a test searched again, twice as hard and with other potentials, 4 ended with a saddle or a resting form over 0.1 eV lower, and 2 with one that much higher, by up to 23% of the barrier. Binding energies are less sure in proportion. The denser mesh moved 7 of them by 0.03 eV on average (9% of their size, and 0.06 eV at most), and the larger cells moved 10 by 0.04 eV (10%, and 0.14 eV at most).", "host": {"name": "HfC", "structure": "rock salt", "space_group": "Fm-3m (225)", "r²SCAN lattice constants, Å": [4.641, 4.641, 4.641], "r²SCAN bulk modulus, GPa": 245, "supercell": "128 sites, at least 13.13 Å from their images", "formation energy, eV per atom": {"r²SCAN": -1.14, "PBEsol": -1.0, "RPBE": -0.97, "optB86b-vdW": -1.05}, "r²SCAN mean Bader charges, e": {"Hf": 2.07, "C": -2.07}, "r²SCAN chemical potentials, in eV from the pure elements'": {"Hf-rich (where C vacancies cost nothing)": {"Hf": -0.84, "C": -1.44}, "C-rich": {"Hf": -2.28, "C": 0.0}}}, "values": {"migration barrier, eV": {"r²SCAN": 2.68, "PBEsol": 2.62, "RPBE": 2.39, "optB86b-vdW": 2.65}, "vacancy's formation energy, eV": {"against pure C": {"r²SCAN": 1.44, "PBEsol": 1.22, "RPBE": 1.12, "optB86b-vdW": 1.42}, "Hf-rich (where C vacancies cost nothing)": {"r²SCAN": 0.0, "PBEsol": 0.0, "RPBE": 0.0, "optB86b-vdW": 0.0}, "C-rich": {"r²SCAN": 1.44, "PBEsol": 1.22, "RPBE": 1.12, "optB86b-vdW": 1.42}}, "activation energy with equilibrium vacancies, eV": {"Hf-rich (where C vacancies cost nothing)": {"r²SCAN": 2.68, "PBEsol": 2.62, "RPBE": 2.39, "optB86b-vdW": 2.65}, "C-rich": {"r²SCAN": 4.04, "PBEsol": 3.76, "RPBE": 3.42, "optB86b-vdW": 3.99}}, "binding energy of the lowest pair, eV": {"r²SCAN": 0.09, "PBEsol": 0.07, "RPBE": 0.09, "optB86b-vdW": 0.08}, "activation energy at a fixed concentration of vacancies, eV": {"r²SCAN": 2.59, "PBEsol": 2.54, "RPBE": 2.3, "optB86b-vdW": 2.57}, "r²SCAN binding energy of a pair 5.68 Å apart, eV": 0.09, "the path's highest hop that moves the guest": {"in which": "the guest moves 2.0 Å", "its top over the lowest pair, eV": {"r²SCAN": 1.53, "PBEsol": 1.56, "RPBE": 1.49, "optB86b-vdW": 1.59}}, "directions": "That barrier is for travel in all three dimensions.", "agreement": "r²SCAN, PBEsol, RPBE and optB86b-vdW put the migration barrier from 2.39 to 2.68 eV, a spread of 11% of r²SCAN's value."}, "rates": {"about": "Each is log₁₀ of a rate in s⁻¹, as ν exp(−E/kT) with that functional's energy. ν is 15 THz, the frequency in a sine-shaped well of the limiting hop's r²SCAN height, length and mass. That leaves out the entropy and the number of equivalent hops, which can add two or more decades, and an error of 0.1 eV is 0.75 decades at 400 °C.", "one pair's passages over the highest saddle": {"100 °C": {"r²SCAN": -23.1, "PBEsol": -22.2, "RPBE": -19.1, "optB86b-vdW": -22.6}, "400 °C": {"r²SCAN": -6.9, "PBEsol": -6.4, "RPBE": -4.7, "optB86b-vdW": -6.7}, "800 °C": {"r²SCAN": 0.6, "PBEsol": 0.9, "RPBE": 2.0, "optB86b-vdW": 0.7}}}, "the lowest form, in r²SCAN": {"form": "The guest is on a site of C, 0.01 Å from its centre. Empty site: C (5.7 Å from the guest).", "guest's nearest atoms' distances, Å": {"Hf": [2.45, 2.45, 2.45, 2.45, 2.45, 2.45]}, "guest's moment, μB": 0.0, "relaxation volume, Å³": 6.2, "atoms around the guest (x y z from it, Å)": "Hf -0.01 2.45 -0.02; Hf -2.45 0.00 -0.01; Hf 0.01 0.01 2.45; Hf 2.45 -0.01 -0.02; Hf 0.00 -2.45 -0.01; Hf 0.00 0.00 -2.45; C -2.33 0.00 2.32; C 0.00 -2.33 2.32; C 2.32 2.32 0.02; C -2.32 -2.32 -0.01; C -2.32 0.00 -2.33; C 0.00 -2.32 -2.33; C 0.01 2.32 2.33; C -2.33 2.33 -0.01; C 2.32 0.01 2.33; C 2.33 -2.33 -0.01; C 0.00 2.32 -2.33; C 2.33 0.00 -2.33"}, "the highest saddle, in r²SCAN": {"on a hop in which": "an atom of C moves 2.14 Å", "that atom's nearest atoms' distances, Å": {"Be": [1.67], "Hf": [2.07, 2.14]}, "guest's nearest atoms' distances, Å": {"C": [1.67]}, "guest's Bader charge, e": 0.06, "guest's Bader volume, Å³": 8.8, "guest's moment, μB": 0.0, "relaxation volume, Å³": 13.0, "atoms around the guest (x y z from it, Å)": "C -1.03 0.71 1.10; Hf 0.36 -0.17 2.36; Hf -2.37 -0.05 -0.38; Hf 0.12 2.39 -0.28; Hf 0.15 -2.48 -0.18; Hf 2.55 -0.05 -0.18; Hf 0.13 -0.05 -2.60; C 0.15 -2.36 2.15; C -2.18 -2.35 -0.18; C -2.25 2.37 -0.27; C 2.52 -0.04 2.16; C 2.43 2.27 -0.16; C -2.20 -0.05 -2.55; C 0.14 2.29 -2.49; C 2.47 -2.37 -0.19; C 0.14 -2.37 -2.51"}, "path": {"about": "Energies here are r²SCAN's with the quicker settings, over form A, which is the lowest with the final ones. These hops can be repeated without end, and each round advances the guest by 1.64 Å along [1 0 -1] on average.", "forms": {"A": {"energy, eV": 0.0, "form": "The guest is on a site of C, 0.01 Å from its centre. Empty site: C (5.7 Å from the guest)."}, "B": {"energy, eV": 0.07, "form": "The guest is on a site of C, 0.05 Å from its centre. Empty site: C (3.2 Å from the guest)."}, "C": {"energy, eV": 1.97, "form": "The guest is on a site of C, 0.23 Å from its centre. Empty or shared sites: C (3.1 Å from the guest), C (3.1 Å from the guest). An atom of C (1.7 Å from the guest) lies off the sites, 1.54 Å from an atom of C."}, "D": {"energy, eV": 0.63, "form": "The guest lies off the sites, 1.98 Å from the nearest. Empty sites: C (2.0 Å from the guest), C (2.0 Å from the guest)."}}, "hops": [{"from": "B", "to": "C", "in which": "an atom of C moves 2.14 Å", "top, eV": 2.7}, {"from": "C", "to": "B", "in which": "an atom of C moves 2.14 Å", "top, eV": 2.7}, {"from": "B", "to": "D", "in which": "the guest moves 2.0 Å", "top, eV": 1.56}, {"from": "D", "to": "B", "in which": "the guest moves 2.0 Å", "top, eV": 1.56}]}, "run_times": ["r²SCAN relaxation of the perfect supercell, in our DFT code (128 atoms): 133 s on 16 vCPUs (AMD EPYC).", "r²SCAN single points at the full cutoff, on the fine mesh with a search for lower electronic states, and on the coarse mesh, in our DFT code, 2 runs (127 to 128 atoms): 614 to 695 s each on 32 vCPUs (AMD EPYC).", "single points in PBEsol, RPBE, optB86b-vdW, in our DFT code, 2 runs (127 to 128 atoms): 283 to 339 s each on 8 vCPUs (AMD EPYC).", "relaxations of a reference crystal or molecule in each functional, in our DFT code, 8 runs (2 to 8 atoms): 4 to 20 s each on 8 vCPUs (AMD EPYC).", "a search for forms and paths with the learned potential PET-OMat-S 1.0, which only proposes structures (127 atoms): 896 s on 8 vCPUs (AMD EPYC).", "a stretch of the search for the lowest path, which is many r²SCAN relaxations and elastic bands, in our DFT code (127 atoms): 100 s on one H100.", "r²SCAN single points at the full cutoff, on the fine mesh with a search for lower electronic states, and on the coarse mesh, in our DFT code, 5 runs (127 to 128 atoms): 37 to 47 s each on one H100.", "single points in PBEsol, RPBE, optB86b-vdW, in our DFT code, 2 runs (127 to 128 atoms): 11 to 28 s each on one H100.", "a search for single sites' forms with the learned potential PET-OMat-S 1.0, which only proposes structures, 2 runs (127 to 128 atoms): 57 to 535 s each on 4 vCPUs (AMD EPYC).", "r²SCAN relaxations of one site, in our DFT code, 2 runs (127 to 128 atoms): 105 to 262 s each on 8 vCPUs (AMD EPYC, AMD EPYC 9755)."]}